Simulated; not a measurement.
{"formula": "Sr2AuGe2", "space_group": "C2/m", "property": "plasma frequency and Fermi velocity", "method": {"name": "r²SCAN", "program": "The DFT code and BoltzTraP2 26.3.1", "known_error": "In our tests on 28 metals, its plasma frequencies missed the measured ones by 13% in the median and were mostly too high, most of all in the magnets Fe and FeSn, at 1.7 and 2.6 times the measured."}, "notes": ["BoltzTraP2 interpolated the bands from 614 irreducible k-points. The sums over the Fermi surface are at 300 K, without spin–orbit coupling. The plasma frequency is Drude's, unscreened. All electrons are taken to have one mean free path λ, which isn't calculated. Correlations that make electrons heavier are left out."], "structure": {"cell": {"a": 11.556, "b": 4.549, "c": 11.385, "beta": 117.27}, "sites": [["Sr", "4i", 0.0969, 0, 0.3983], ["Sr", "4i", 0.2882, 0, 0.8476], ["Au", "4i", 0.4373, 0, 0.1838], ["Ge", "4i", 0.043, 0, 0.9202], ["Ge", "4i", 0.3892, 0, 0.3931]], "relaxed_in": "r²SCAN", "starting_structure": "a calculated one from the Alexandria database"}, "values": {"plasma_frequency_eV": 2.53, "rms_fermi_velocity_1e5_m_per_s": 3.76, "resistivity_times_mean_free_path_1e-16_ohm_m2": 31.9, "lowest_plasma_frequency_eV": 1.49, "highest_plasma_frequency_eV": 3.43, "resistivity_times_mean_free_path_along_best_axis_1e-16_ohm_m2": 20.0, "resistivity_times_mean_free_path_along_worst_axis_1e-16_ohm_m2": 73.7}, "ground_state": {"method": "r²SCAN", "program": "dft", "energy_above_hull_meV_per_atom": 4, "magnetic_order": "none"}, "notes_on_the_results": {"notes": ["The plasma frequency is 3.43 eV along b, 2.27 at 13° from a and 1.49 at 13° from the normal to the ab plane, with a root mean square of 2.53. On their own k-mesh, these sums have 0.46 states per eV and atom at the Fermi level.", "The resistivity times λ is 20.0 × 10⁻¹⁶ Ω m² along b, 32.6 at 8° from a and 73.7 at 8° from the normal to the ab plane, with a harmonic mean of 31.9."]}, "run_times": {"this_property": ["r²SCAN single point with band energies, 5 runs (10 atoms, 200 k-points): from 14 s (bands at 82 k-points) to 42 s (bands at 614 k-points) on 16 vCPUs (AMD EPYC), summing to 2.1 min.", "BoltzTraP2, band interpolation and Boltzmann transport, 3 runs (10 atoms, 5 bands): from 3 s (82 irreducible k-points) to 4 s (614 irreducible k-points) on 4 vCPUs (AMD EPYC), summing to 10 s.", "Together these used 34 vCPU-minutes."]}}